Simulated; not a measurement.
{"formula": "Sc2InAl", "space_group": "P4/mmm", "property": "a calculation that gave no result", "of": {"calculation": "magnetocrystalline anisotropy", "settings": {"functional": "r2SCAN", "self-consistent": false}}, "method": {"name": "magnetocrystalline anisotropy, for the crystal as relaxed in r²SCAN", "program": "dft"}, "notes": ["The remaining notes are on the crystal's structure and ground state.", "r²SCAN can give a metal moments that are too large, or that the real one lacks, and can choose the wrong order."], "structure": {"cell": {"a": 3.121, "c": 8.545}, "sites": [["Sc", "2g", 0, 0, 0.2632], ["In", "1c", 0.5, 0.5, 0], ["Al", "1d", 0.5, 0.5, 0.5]], "relaxed_in": "r²SCAN", "starting_structure": "a calculated one from the Alexandria database"}, "ground_state": {"method": "r²SCAN", "program": "dft", "energy_above_hull_meV_per_atom": 9, "magnetic_order": "antiferromagnetic"}, "notes_on_the_results": {"notes": ["The anisotropy is not settled, since the spins' response to spin–orbit coupling could not be solved."]}, "run_times": {"this_calculation": ["r²SCAN single point with force-theorem magnetic anisotropy, stopped by an error (4 atoms, 432 k-points, spin-polarised): 15 s on 16 vCPUs (AMD EPYC)."]}}